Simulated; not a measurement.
{"series": "The residual resistivity of NiSi (MnP type) with V on sites of Ni", "what_changes": "their number", "about": "These values are gathered from the members' own records, and the series may have further members that aren't given here. A pair of members is compared in the methods that have both. The methods disagree on it if two put it in opposite orders, each by more than any stated margin, and it's otherwise too close to tell if one is within that margin. Signs are counted likewise. A percentage is null where the mean size is within the margin. Agreement between methods doesn't show that they're right.", "quantities": [{"quantity": "the residual resistivity, in µΩ·cm", "methods_and_checks": ["The Kubo–Greenwood formula on plane-wave DFT in VASP, with our own extrapolation from an added scattering rate η to none, in three random supercells of about 200 sites, with their atoms at rest after relaxations by a learned potential and then PBEsol. The cells' scatter leaves a value unsure by several per cent or more, in all the methods alike, so close members' order is unsure. We didn't calculate whether a crystal would hold so much disorder. We compared about 680 of our results with about 3 defects for each 100 sites, in PBEsol, with the dilute limit by another method and program, which they needn't match exactly. In hosts with ample carriers, about 530 defects with no spin gave a median of 0.99 times that limit, with four fifths between 0.78 and 1.22 times, and all between 0.3 and 2.5. Another 70 weak scatterers, whose limit is under 5 µΩ·cm, gave 0.8 to 2.3 times, and 34 that were run with spin 0.2 to 1.9. In semimetals and other hosts with few carriers, 46 gave 0.1 to 3.3 times. That leaves out the cases that we call unresolved and ten whose guests lay in another place, and no larger amount was compared. The functionals share these errors, so their spread is no bound on them. This method narrowly passed its lab check on crystals. r²SCAN (or PBEsol, for three with moments) was off by a factor of 1.32 on average, where our limit for passing is 1.35, against the measured residual resistivities of 21 crystals with 2 to 26% of vacancies or solutes. It gave 0.6 to 1.3 times the measured value, but 3.5 times for one nitride whose perfect crystal is unstable. It put in the right order all ten pairs that differ only in amount, and whose measured values differ by over 20%. None had interstitials or exchanged atoms, and none was of NiAl, TiN, Ru, Mo, Rh or Ir."], "members": [{"member": "3.1 for each 100 of all its sites, which is 6% of its Ni sites", "note": "Its moments began parallel, and its electrons' spins never flip. Unaligned moments or spin–orbit coupling could raise the value. r²SCAN tends to overestimate metals' moments.", "PBEsol": 93.5, "r²SCAN": 81.4, "LDA": 93.4}, {"member": "12.0 for each 100 of all its sites, which is 24% of its Ni sites", "note": "Its moments began parallel, and its electrons' spins never flip. Unaligned moments or spin–orbit coupling could raise the value. r²SCAN tends to overestimate metals' moments. A cell changed its shape by 10%, which a film's surroundings might not allow. So it may no longer have the named structure.", "PBEsol": 205.0, "r²SCAN": 221.0, "LDA": 203.0}], "agreement": {"margin": 2.0, "all methods": {"on_each_member's_sign": {"agree": 2, "disagree": 0}, "on_each_pair's_order": {"agree": 1, "disagree": 0}}, "r²SCAN against PBEsol": {"on_each_member's_sign": {"agree": 2, "disagree": 0}, "on_each_pair's_order": {"agree": 1, "disagree": 0}, "mean_difference": 1.95, "mean_absolute_difference_as_percent_of_the_mean_size": 9.4, "mean_absolute_difference_in_changes_between_members_as_percent_of_their_mean_size": 25.2}, "LDA against PBEsol": {"on_each_member's_sign": {"agree": 2, "disagree": 0}, "on_each_pair's_order": {"agree": 1, "disagree": 0}, "mean_difference": -1.05, "mean_absolute_difference_as_percent_of_the_mean_size": 0.7, "mean_absolute_difference_in_changes_between_members_as_percent_of_their_mean_size": 1.7}}}]}